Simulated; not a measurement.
{"formula": "Pd12Ag3Au", "space_group": "P4/mmm", "property": "Bader charges", "method": {"name": "r²SCAN, with Bader's analysis of the density", "program": "our DFT code", "known_error": "In our tests on over 100 crystals, our DFT code's and VASP's mean charges of an element differed by 0.01 e in the median, and by about 0.3 e at most, in perchlorates, where our DFT code's match a calculation with all the electrons."}, "notes": ["Sites are numbered by element in the order of the structure's list, and are given only where an element's atoms differ by 0.05 e or more.", "A Bader charge is not an oxidation state: in a salt it's usually smaller, and in an alloy it also counts how the atoms share the space.", "Our own script averages the atoms' charges, and gives any maximum of the density on a bond between two like atoms of a non-metal or metalloid to those atoms.", "Electrons between the atoms, as in an electride, count as an atom's unless the density has a maximum there.", "The values leave out spin–orbit coupling.", "The remaining notes are on the crystal's structure and ground state.", "r²SCAN can give a metal moments that are too large, or that the real one lacks, and can choose the wrong order."], "values": {"mean_charges_e": {"Pd": -0.03, "Ag": 0.16, "Au": -0.15}, "charges_of_unlike_sites_e": {"Pd1": -0.05, "Pd2": 0.04, "Pd3": -0.05, "Pd4": -0.05, "Pd5": 0.0}, "mean_basin_volumes_Å3": {"Pd": 15.5, "Ag": 14.8, "Au": 17.1}}, "structure": {"cell": {"a": 3.956, "c": 15.824}, "sites": [["Pd", "1a", 0, 0, 0], ["Pd", "1b", 0, 0, 0.5], ["Pd", "2g", 0, 0, 0.2495], ["Pd", "4i", 0, 0.5, 0.1248], ["Pd", "4i", 0, 0.5, 0.3744], ["Ag", "1c", 0.5, 0.5, 0], ["Ag", "2h", 0.5, 0.5, 0.2495], ["Au", "1d", 0.5, 0.5, 0.5]], "relaxed_in": "r²SCAN", "starting_structure": "a calculated one from the Alexandria database"}, "ground_state": {"method": "r²SCAN", "program": "our DFT code", "energy_above_hull_meV_per_atom": 10, "magnetic_order": "ferromagnetic"}, "run_times": {"this_property": ["Our DFT code, r²SCAN single point with Bader charges (16 atoms, 864 k-points, spin-polarised): 99 s on 16 vCPUs (AMD EPYC)."]}}